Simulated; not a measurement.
{"material": "amorphous Mg₀.₈Hf₀.₂O₁.₂ on Si", "family": "amorphous insulators on silicon, germanium and other cubic channels", "design": {"channel": "Si", "host": "Mg", "guest": "Hf", "share": 0.2, "nitrogen": 0}, "what": "one periodic stack of amorphous Mg₀.₈Hf₀.₂O₁.₂ and Si(001), with two interfaces", "formula": "Hf12Mg48O88Si88", "method": "A stack is periodic, with two abrupt interfaces on Si(001), and has no native oxide, interlayer, hydrogen or fixed charge. The insulator has just enough extra anions to take the electrons of the faces' cut bonds. The insulator was melted and quenched between the faces by the learned potential PET-MAD, with every mass set to 25 u, under restraints that keep the channel whole, its back bonds free of anions, the anions apart and the film unpolarised. Then r²SCAN relaxed it for up to about eight steps at one k-point, with the channel's inner planes held, and lined up the two sides by the potentials at their atoms. The insulator's edges are medians over 6 cells of the glass alone, which PET-MAD quenched and r²SCAN relaxed. They are from PBE0 with 1/ε∞ of exact exchange, in one snapshot of PET-MAD's zero-point and 300 K vibrations. The channel's edges are HSE06's at r²SCAN's lattice, with the valence edge raised as spin–orbit coupling raises r²SCAN's. The code is our DFT code, but for the channel's lattice and spin–orbit shift and the glass's ε∞, which are VASP's.", "check_against_measurements": {"summary": "This method failed its check, against internal photoemission from one group on 12 channels and photoemission from seven groups on silicon. Between channels, a change in the insulator's conduction edge over the channel's valence edge was 0.68 eV off (root mean square), where 0.5 was allowed and predicting no change gives 0.70. A change of insulator was 0.69 eV off for electrons, against 0.64, and 0.87 for holes, against 0.92. Without silica, both were about twice as far off as predicting no change. Against internal photoemission, the conduction edges of insulators other than silica lay 0.5 eV too low on silicon, on average, and 0.5 eV too high on germanium. Barriers for holes were 0.7 eV too high on average, and Al₂O₃'s and HfO₂'s on silicon 0.9 to 2.3 eV too high. Nine of the alloy channels weren't compared, SiGe among them. The channel's gap, which the barrier for electrons subtracts, is unchecked, as are the density, the permittivity and the bonds.", "properties": {}}, "caveats": ["The potential feels no long-range field, and it sets where the ions near the interface end up, and so the interface's dipole. Melting eight pairs again in r²SCAN moved their mean barriers by up to 0.7 eV, and the standard errors leave that out.", "A stack has a gap if r²SCAN gives it over 0.3 eV at its one k-point. The others are averaged in, and the mean is unsound if they are the majority.", "By our own rule, a cell is partly crystallised if its cations' strongest Bragg peak is over half a perfect crystal's. Glassy ones have 0.15 to 0.4 of it, and some lie between.", "The hybrid's gaps of these glasses can miss those of real films by about 2 eV either way. Silica's is 9.9 eV against a measured 8.9 (Afanas'ev and Stesmans, 2000)."], "against_photoemission": "This very pair wasn't compared. In the check's MgO on Si, the insulator's conduction edge over the channel's valence edge is 0.80 eV below one group's measured value, and the barrier for holes is 0.31 eV above what follows from that group's gap of the insulator. This design may miss by another amount.", "this_stack": {"electron_barrier_ev": 1.078, "hole_barrier_ev": 3.742, "r2scan_gap_at_one_k_point_ev": 1.174}, "mean_of_all_stacks": {"electron_barrier_ev": 1.344, "hole_barrier_ev": 3.477, "percent_with_a_gap": 100.0}, "partly_crystallised": false, "strongest_bragg_peak_of_the_cations": 0.257, "mean_atom_of_the_channel_faces": {"bonds_to_insulator_anions": 2.062, "bonds_to_insulator_cations": 0.125, "bonds_along_the_face": 0.0, "share_with_under_four_bonds": 0.0}, "largest_force_left_ev_angstrom": 0.127, "quench_ps": 13.8, "structure_from_learned_potential": {"lattice_angstrom": [[10.88, 0.0, 0.0], [0.0, 10.88, 0.0], [0.0, 0.0, 31.094]], "sites_fractional": [["Si", 0.0199, 0.0169, 0.4369], ["Si", 0.2306, 0.2211, 0.4307], ["Si", 0.9847, 0.4797, 0.4417], ["Si", 0.2752, 0.7849, 0.4346], ["Si", 0.4738, 0.9947, 0.4313], ["Si", 0.7822, 0.2639, 0.4445], ["Si", 0.4997, 0.5258, 0.4409], ["Si", 0.7122, 0.7277, 0.4492], ["Si", 0.1224, 0.3773, 0.394], ["Si", 0.3682, 0.1222, 0.3854], ["Si", 0.1239, 0.8779, 0.3923], ["Si", 0.3776, 0.6355, 0.3921], ["Si", 0.622, 0.3728, 0.4026], ["Si", 0.8767, 0.1268, 0.3949], ["Si", 0.6243, 0.8722, 0.3979], ["Si", 0.8667, 0.6261, 0.4021], ["Si", 0.9994, 0.2509, 0.3497], ["Si", 0.2442, 0.9947, 0.346], ["Si", 0.9936, 0.746, 0.3531], ["Si", 0.2506, 0.5025, 0.3508], ["Si", 0.5041, 0.2554, 0.3512], ["Si", 0.7496, 0.999, 0.3524], ["Si", 0.5055, 0.7542, 0.3493], ["Si", 0.7466, 0.499, 0.3544], ["Si", 0.125, 0.125, 0.3062], ["Si", 0.375, 0.375, 0.3062], ["Si", 0.125, 0.625, 0.3062], ["Si", 0.375, 0.875, 0.3062], ["Si", 0.625, 0.125, 0.3062], ["Si", 0.875, 0.375, 0.3062], ["Si", 0.625, 0.625, 0.3062], ["Si", 0.875, 0.875, 0.3062], ["Si", 0.0, 0.0, 0.2624], ["Si", 0.25, 0.25, 0.2624], ["Si", 0.0, 0.5, 0.2624], ["Si", 0.25, 0.75, 0.2624], ["Si", 0.5, 0.0, 0.2624], ["Si", 0.75, 0.25, 0.2624], ["Si", 0.5, 0.5, 0.2624], ["Si", 0.75, 0.75, 0.2624], ["Si", 0.125, 0.375, 0.2187], ["Si", 0.375, 0.125, 0.2187], ["Si", 0.125, 0.875, 0.2187], ["Si", 0.375, 0.625, 0.2187], ["Si", 0.625, 0.375, 0.2187], ["Si", 0.875, 0.125, 0.2187], ["Si", 0.625, 0.875, 0.2187], ["Si", 0.875, 0.625, 0.2187], ["Si", 0.0, 0.25, 0.1749], ["Si", 0.25, 0.0, 0.1749], ["Si", 0.0, 0.75, 0.1749], ["Si", 0.25, 0.5, 0.1749], ["Si", 0.5, 0.25, 0.1749], ["Si", 0.75, 0.0, 0.1749], ["Si", 0.5, 0.75, 0.1749], ["Si", 0.75, 0.5, 0.1749], ["Si", 0.125, 0.125, 0.1312], ["Si", 0.375, 0.375, 0.1312], ["Si", 0.125, 0.625, 0.1312], ["Si", 0.375, 0.875, 0.1312], ["Si", 0.625, 0.125, 0.1312], ["Si", 0.875, 0.375, 0.1312], ["Si", 0.625, 0.625, 0.1312], ["Si", 0.875, 0.875, 0.1312], ["Si", 0.001, 0.0022, 0.0856], ["Si", 0.2454, 0.2505, 0.085], ["Si", 0.0007, 0.5037, 0.0866], ["Si", 0.2409, 0.7542, 0.0877], ["Si", 0.4973, 0.0058, 0.0872], ["Si", 0.7505, 0.2493, 0.0859], ["Si", 0.5083, 0.4961, 0.0885], ["Si", 0.7447, 0.754, 0.0867], ["Si", 0.127, 0.3861, 0.0401], ["Si", 0.3669, 0.1178, 0.0403], ["Si", 0.1193, 0.8732, 0.0383], ["Si", 0.3795, 0.6289, 0.0517], ["Si", 0.6316, 0.3794, 0.0395], ["Si", 0.8703, 0.1216, 0.0422], ["Si", 0.6312, 0.8946, 0.0431], ["Si", 0.87, 0.627, 0.0434], ["Si", 0.9765, 0.2736, 0.0013], ["Si", 0.2676, 0.9676, 0.9919], ["Si", 0.9652, 0.7661, 0.9966], ["Si", 0.2923, 0.4929, 0.003], ["Si", 0.4829, 0.263, 0.0023], ["Si", 0.7582, 0.977, 0.9832], ["Si", 0.4828, 0.7732, 0.0105], ["Si", 0.7766, 0.4924, 0.9928], ["O", 0.7258, 0.2992, 0.7105], ["O", 0.9771, 0.7404, 0.703], ["O", 0.9077, 0.7133, 0.5965], ["O", 0.2176, 0.0077, 0.9445], ["O", 0.2966, 0.2537, 0.4759], ["O", 0.2399, 0.7371, 0.8914], ["O", 0.7698, 0.1051, 0.9569], ["O", 0.8717, 0.3765, 0.9781], ["O", 0.1558, 0.0673, 0.8607], ["O", 0.6577, 0.8492, 0.6072], ["O", 0.7546, 0.5741, 0.9473], ["Mg", 0.032, 0.7922, 0.6421], ["Mg", 0.3847, 0.1427, 0.756], ["O", 0.7481, 0.6311, 0.6675], ["O", 0.6873, 0.6139, 0.5705], ["Mg", 0.6807, 0.4829, 0.6994], ["O", 0.8375, 0.969, 0.562], ["Mg", 0.4043, 0.3921, 0.6828], ["Mg", 0.784, 0.3348, 0.7667], ["Mg", 0.4785, 0.8625, 0.589], ["O", 0.9748, 0.9752, 0.7826], ["O", 0.2077, 0.7526, 0.6401], ["O", 0.6039, 0.5716, 0.8008], ["Mg", 0.3181, 0.8611, 0.7762], ["Mg", 0.5229, 0.5947, 0.5369], ["Mg", 0.8951, 0.5967, 0.904], ["O", 0.0545, 0.5196, 0.4855], ["Hf", 0.7725, 0.7995, 0.561], ["Mg", 0.629, 0.0923, 0.5176], ["Mg", 0.9931, 0.4153, 0.844], ["O", 0.5402, 0.0737, 0.8623], ["O", 0.4401, 0.7411, 0.6392], ["Mg", 0.4777, 0.1282, 0.5907], ["Mg", 0.2328, 0.5513, 0.5008], ["O", 0.5209, 0.733, 0.8893], ["O", 0.3669, 0.8995, 0.4531], ["Mg", 0.6166, 0.1063, 0.9207], ["Mg", 0.1662, 0.9087, 0.8923], ["O", 0.9579, 0.4451, 0.6631], ["O", 0.4461, 0.4589, 0.5715], ["Mg", 0.2165, 0.3465, 0.7631], ["Hf", 0.3081, 0.6274, 0.6073], ["O", 0.1943, 0.9674, 0.5398], ["O", 0.0302, 0.9716, 0.6257], ["O", 0.1669, 0.7637, 0.7818], ["O", 0.286, 0.568, 0.9575], ["O", 0.3512, 0.7433, 0.7253], ["Mg", 0.1443, 0.6223, 0.9298], ["O", 0.9789, 0.2542, 0.8756], ["Mg", 0.085, 0.0805, 0.6726], ["O", 0.327, 0.1865, 0.5568], ["Mg", 0.1403, 0.3754, 0.6738], ["O", 0.7105, 0.4081, 0.6355], ["O", 0.5106, 0.0809, 0.4713], ["Mg", 0.4221, 0.3511, 0.923], ["Mg", 0.0622, 0.8574, 0.7427], ["Mg", 0.5174, 0.6864, 0.7509], ["Mg", 0.1512, 0.1779, 0.9148], ["O", 0.3712, 0.2964, 0.7972], ["Mg", 0.0027, 0.9985, 0.5362], ["Hf", 0.6648, 0.7442, 0.9242], ["O", 0.2924, 0.2718, 0.8899], ["O", 0.6163, 0.7919, 0.7147], ["Hf", 0.1335, 0.6649, 0.8365], ["O", 0.8392, 0.1806, 0.6159], ["Mg", 0.8002, 0.7857, 0.7143], ["Mg", 0.3416, 0.1372, 0.8481], ["O", 0.8541, 0.191, 0.7907], ["O", 0.8406, 0.0347, 0.8548], ["Mg", 0.2906, 0.3259, 0.5996], ["Mg", 0.862, 0.2257, 0.9226], ["Hf", 0.8113, 0.5522, 0.6128], ["O", 0.2759, 0.4675, 0.6419], ["Mg", 0.3505, 0.1428, 0.6684], ["O", 0.3596, 0.9939, 0.6256], ["O", 0.9894, 0.5852, 0.8046], ["O", 0.9658, 0.1847, 0.701], ["Mg", 0.514, 0.4102, 0.7799], ["Mg", 0.8434, 0.0018, 0.6284], ["Mg", 0.3842, 0.7125, 0.9311], ["Mg", 0.6118, 0.97, 0.722], ["O", 0.384, 0.3775, 0.9869], ["O", 0.5378, 0.6917, 0.9706], ["Hf", 0.8528, 0.291, 0.6665], ["Mg", 0.4693, 0.634, 0.8406], ["O", 0.8136, 0.5074, 0.7491], ["Mg", 0.3802, 0.3492, 0.5214], ["Mg", 0.9791, 0.5585, 0.7206], ["Mg", 0.3615, 0.0426, 0.5144], ["Hf", 0.8833, 0.8721, 0.8316], ["O", 0.4161, 0.4977, 0.4847], ["O", 0.9702, 0.9499, 0.4783], ["O", 0.6585, 0.9171, 0.9441], ["O", 0.5069, 0.9958, 0.55], ["Mg", 0.203, 0.0523, 0.596], ["Mg", 0.1607, 0.2307, 0.5198], ["Mg", 0.0515, 0.4945, 0.5488], ["O", 0.2035, 0.3948, 0.5428], ["Mg", 0.2329, 0.7917, 0.5345], ["O", 0.3043, 0.2642, 0.7142], ["Mg", 0.243, 0.6192, 0.7508], ["O", 0.6351, 0.225, 0.5637], ["Mg", 0.8655, 0.075, 0.7408], ["O", 0.1484, 0.4824, 0.7272], ["O", 0.8929, 0.4221, 0.5685], ["Mg", 0.3215, 0.4008, 0.8464], ["O", 0.6444, 0.3128, 0.8056], ["O", 0.6435, 0.0262, 0.7819], ["O", 0.4357, 0.0176, 0.7086], ["O", 0.0276, 0.2118, 0.9578], ["O", 0.7429, 0.7811, 0.4967], ["O", 0.3715, 0.8523, 0.9819], ["O", 0.1856, 0.2024, 0.6382], ["O", 0.5142, 0.2191, 0.9535], ["O", 0.0002, 0.6895, 0.9531], ["Mg", 0.5716, 0.3582, 0.6007], ["Hf", 0.0138, 0.1461, 0.8265], ["Mg", 0.5138, 0.9428, 0.8194], ["O", 0.6033, 0.6224, 0.4629], ["O", 0.1222, 0.1272, 0.4512], ["O", 0.8162, 0.484, 0.8557], ["O", 0.2309, 0.7178, 0.478], ["O", 0.2818, 0.5555, 0.8139], ["O", 0.8118, 0.7734, 0.7821], ["O", 0.1797, 0.9498, 0.7049], ["O", 0.7081, 0.244, 0.8874], ["O", 0.0363, 0.8189, 0.8585], ["Hf", 0.8367, 0.2487, 0.5556], ["O", 0.8645, 0.8681, 0.978], ["Hf", 0.3279, 0.864, 0.6768], ["O", 0.4784, 0.4586, 0.8743], ["O", 0.7927, 0.7354, 0.8724], ["Hf", 0.791, 0.6006, 0.805], ["O", 0.4594, 0.7806, 0.8024], ["O", 0.0917, 0.2973, 0.8033], ["Mg", 0.6118, 0.7418, 0.6552], ["O", 0.8814, 0.3746, 0.4552], ["O", 0.3998, 0.7232, 0.5561], ["O", 0.7612, 0.2023, 0.4923], ["O", 0.4507, 0.2648, 0.6356], ["Hf", 0.6961, 0.1451, 0.8301], ["O", 0.7897, 0.9715, 0.6944], ["O", 0.9994, 0.1811, 0.5404], ["O", 0.3559, 0.0212, 0.8], ["O", 0.0648, 0.5405, 0.8831], ["O", 0.5083, 0.4912, 0.7214], ["Mg", 0.6524, 0.4018, 0.8635], ["O", 0.1743, 0.6321, 0.5611]]}, "structure_after_r2scan": {"lattice_angstrom": [[10.88, 0.0, 0.0], [0.0, 10.88, 0.0], [0.0, 0.0, 31.094]], "sites_fractional": [["Si", 0.0264, 0.0165, 0.4355], ["Si", 0.2308, 0.2249, 0.4293], ["Si", 0.9863, 0.4731, 0.4417], ["Si", 0.278, 0.7781, 0.4347], ["Si", 0.471, 0.9918, 0.4312], ["Si", 0.785, 0.2602, 0.4436], ["Si", 0.5068, 0.5225, 0.4406], ["Si", 0.718, 0.7251, 0.4485], ["Si", 0.1203, 0.3755, 0.3923], ["Si", 0.3688, 0.1218, 0.3855], ["Si", 0.128, 0.8745, 0.3924], ["Si", 0.3812, 0.6312, 0.3923], ["Si", 0.6247, 0.3689, 0.4026], ["Si", 0.8799, 0.125, 0.3946], ["Si", 0.6262, 0.8715, 0.3989], ["Si", 0.8706, 0.624, 0.4026], ["Si", 0.9981, 0.2495, 0.3487], ["Si", 0.2449, 0.9942, 0.3459], ["Si", 0.9948, 0.7457, 0.3528], ["Si", 0.2508, 0.502, 0.3505], ["Si", 0.5045, 0.2544, 0.3508], ["Si", 0.7499, 0.9986, 0.3523], ["Si", 0.5062, 0.7541, 0.3495], ["Si", 0.7482, 0.4984, 0.3544], ["Si", 0.125, 0.125, 0.3062], ["Si", 0.375, 0.375, 0.3062], ["Si", 0.125, 0.625, 0.3062], ["Si", 0.375, 0.875, 0.3062], ["Si", 0.625, 0.125, 0.3062], ["Si", 0.875, 0.375, 0.3062], ["Si", 0.625, 0.625, 0.3062], ["Si", 0.875, 0.875, 0.3062], ["Si", 0.0, 0.0, 0.2624], ["Si", 0.25, 0.25, 0.2624], ["Si", 0.0, 0.5, 0.2624], ["Si", 0.25, 0.75, 0.2624], ["Si", 0.5, 0.0, 0.2624], ["Si", 0.75, 0.25, 0.2624], ["Si", 0.5, 0.5, 0.2624], ["Si", 0.75, 0.75, 0.2624], ["Si", 0.125, 0.375, 0.2187], ["Si", 0.375, 0.125, 0.2187], ["Si", 0.125, 0.875, 0.2187], ["Si", 0.375, 0.625, 0.2187], ["Si", 0.625, 0.375, 0.2187], ["Si", 0.875, 0.125, 0.2187], ["Si", 0.625, 0.875, 0.2187], ["Si", 0.875, 0.625, 0.2187], ["Si", 0.0, 0.25, 0.1749], ["Si", 0.25, 0.0, 0.1749], ["Si", 0.0, 0.75, 0.1749], ["Si", 0.25, 0.5, 0.1749], ["Si", 0.5, 0.25, 0.1749], ["Si", 0.75, 0.0, 0.1749], ["Si", 0.5, 0.75, 0.1749], ["Si", 0.75, 0.5, 0.1749], ["Si", 0.125, 0.125, 0.1312], ["Si", 0.375, 0.375, 0.1312], ["Si", 0.125, 0.625, 0.1312], ["Si", 0.375, 0.875, 0.1312], ["Si", 0.625, 0.125, 0.1312], ["Si", 0.875, 0.375, 0.1312], ["Si", 0.625, 0.625, 0.1312], ["Si", 0.875, 0.875, 0.1312], ["Si", 0.0017, 0.0012, 0.0858], ["Si", 0.2472, 0.2482, 0.0851], ["Si", 0.0024, 0.5016, 0.0868], ["Si", 0.2425, 0.7519, 0.0878], ["Si", 0.4987, 0.0033, 0.0871], ["Si", 0.7531, 0.2466, 0.0859], ["Si", 0.5096, 0.4942, 0.0886], ["Si", 0.7455, 0.7527, 0.0868], ["Si", 0.1275, 0.3822, 0.0402], ["Si", 0.3668, 0.1131, 0.0403], ["Si", 0.1193, 0.8693, 0.0387], ["Si", 0.379, 0.6242, 0.052], ["Si", 0.6321, 0.3755, 0.0397], ["Si", 0.8708, 0.1165, 0.0414], ["Si", 0.6301, 0.8898, 0.0427], ["Si", 0.8706, 0.6235, 0.0442], ["Si", 0.9781, 0.2692, 0.0015], ["Si", 0.2677, 0.9607, 0.9925], ["Si", 0.9661, 0.7604, 0.9971], ["Si", 0.2933, 0.4874, 0.0035], ["Si", 0.4837, 0.2579, 0.0028], ["Si", 0.7608, 0.9735, 0.9856], ["Si", 0.4828, 0.7664, 0.0107], ["Si", 0.7782, 0.4879, 0.9941], ["O", 0.7361, 0.2778, 0.7098], ["O", 0.9851, 0.7223, 0.7028], ["O", 0.918, 0.6923, 0.5962], ["O", 0.2176, 0.9989, 0.9448], ["O", 0.29, 0.2788, 0.4728], ["O", 0.2426, 0.728, 0.8911], ["O", 0.7715, 0.0976, 0.9566], ["O", 0.8743, 0.3734, 0.9797], ["O", 0.1597, 0.0563, 0.8609], ["O", 0.6671, 0.8318, 0.6067], ["O", 0.7554, 0.5671, 0.9482], ["Mg", 0.0415, 0.7691, 0.6418], ["Mg", 0.3953, 0.1276, 0.7551], ["O", 0.7569, 0.6126, 0.667], ["O", 0.6957, 0.5969, 0.5695], ["Mg", 0.6876, 0.4637, 0.6981], ["O", 0.8582, 0.9459, 0.5641], ["Mg", 0.4099, 0.3707, 0.6815], ["Mg", 0.7879, 0.3203, 0.766], ["Mg", 0.4887, 0.8445, 0.5882], ["O", 0.981, 0.9631, 0.7822], ["O", 0.2174, 0.7304, 0.6394], ["O", 0.6077, 0.5605, 0.7997], ["Mg", 0.3221, 0.8519, 0.7729], ["Mg", 0.5315, 0.5833, 0.5357], ["Mg", 0.8952, 0.5884, 0.9039], ["O", 0.0603, 0.5058, 0.4856], ["Hf", 0.7829, 0.7828, 0.5609], ["Mg", 0.6287, 0.0851, 0.5152], ["Mg", 0.9974, 0.4041, 0.8443], ["O", 0.5425, 0.0633, 0.8622], ["O", 0.45, 0.7168, 0.6381], ["Mg", 0.4847, 0.1114, 0.5887], ["Mg", 0.2386, 0.5343, 0.4978], ["O", 0.5238, 0.7272, 0.8888], ["O", 0.3672, 0.8942, 0.4542], ["Mg", 0.618, 0.097, 0.9212], ["Mg", 0.1674, 0.8982, 0.8921], ["O", 0.9662, 0.4268, 0.6631], ["O", 0.4523, 0.4519, 0.5731], ["Mg", 0.223, 0.3282, 0.7623], ["Hf", 0.3214, 0.6018, 0.6051], ["O", 0.1998, 0.947, 0.5405], ["O", 0.044, 0.9501, 0.6294], ["O", 0.1731, 0.7491, 0.7812], ["O", 0.2866, 0.5614, 0.9577], ["O", 0.36, 0.7235, 0.7244], ["Mg", 0.1447, 0.6158, 0.9297], ["O", 0.9828, 0.2413, 0.8751], ["Mg", 0.0984, 0.0613, 0.6754], ["O", 0.3396, 0.1725, 0.5524], ["Mg", 0.1468, 0.3584, 0.6742], ["O", 0.717, 0.3906, 0.6355], ["O", 0.5025, 0.079, 0.4719], ["Mg", 0.4242, 0.3428, 0.923], ["Mg", 0.0667, 0.8409, 0.7426], ["Mg", 0.5257, 0.677, 0.751], ["Mg", 0.153, 0.1697, 0.9142], ["O", 0.3778, 0.2842, 0.7964], ["Mg", 0.0119, 0.9831, 0.5331], ["Hf", 0.6664, 0.7383, 0.9246], ["O", 0.2965, 0.262, 0.8894], ["O", 0.6252, 0.7766, 0.7136], ["Hf", 0.1377, 0.6537, 0.8362], ["O", 0.8475, 0.1629, 0.6148], ["Mg", 0.8085, 0.7694, 0.7133], ["Mg", 0.3451, 0.1269, 0.8473], ["O", 0.859, 0.1783, 0.7904], ["O", 0.8436, 0.0224, 0.8548], ["Mg", 0.2915, 0.3001, 0.5992], ["Mg", 0.8651, 0.2133, 0.9218], ["Hf", 0.8184, 0.5344, 0.6117], ["O", 0.2818, 0.4451, 0.6413], ["Mg", 0.36, 0.1204, 0.6675], ["O", 0.3671, 0.9719, 0.6246], ["O", 0.9942, 0.5707, 0.8044], ["O", 0.9777, 0.1702, 0.7006], ["Mg", 0.5199, 0.3987, 0.7793], ["Mg", 0.8603, 0.9848, 0.6287], ["Mg", 0.387, 0.7043, 0.9307], ["Mg", 0.6214, 0.9538, 0.7218], ["O", 0.3843, 0.3717, 0.9873], ["O", 0.5383, 0.6852, 0.9706], ["Hf", 0.8616, 0.273, 0.6655], ["Mg", 0.4729, 0.6255, 0.8401], ["O", 0.818, 0.492, 0.7489], ["Mg", 0.3867, 0.3384, 0.5214], ["Mg", 0.9852, 0.5414, 0.7204], ["Mg", 0.3667, 0.0172, 0.5151], ["Hf", 0.8851, 0.8604, 0.831], ["O", 0.4296, 0.491, 0.4859], ["O", 0.9725, 0.9459, 0.4757], ["O", 0.6595, 0.91, 0.9449], ["O", 0.5171, 0.9778, 0.5489], ["Mg", 0.2019, 0.0225, 0.5981], ["Mg", 0.166, 0.2205, 0.5175], ["Mg", 0.0594, 0.4799, 0.5491], ["O", 0.2081, 0.3776, 0.5459], ["Mg", 0.2402, 0.772, 0.5349], ["O", 0.3089, 0.244, 0.7132], ["Mg", 0.2492, 0.6037, 0.7511], ["O", 0.6412, 0.2101, 0.5632], ["Mg", 0.8731, 0.0632, 0.7403], ["O", 0.1557, 0.4657, 0.7274], ["O", 0.9007, 0.403, 0.5687], ["Mg", 0.3282, 0.389, 0.8456], ["O", 0.6488, 0.3007, 0.805], ["O", 0.6485, 0.0107, 0.7825], ["O", 0.4469, 0.002, 0.7081], ["O", 0.0289, 0.2082, 0.9576], ["O", 0.7514, 0.7744, 0.4966], ["O", 0.3717, 0.8462, 0.9826], ["O", 0.1953, 0.1767, 0.6374], ["O", 0.5175, 0.2135, 0.9542], ["O", 0.0013, 0.685, 0.9532], ["Mg", 0.5774, 0.3428, 0.6004], ["Hf", 0.0192, 0.1333, 0.826], ["Mg", 0.5161, 0.9302, 0.8197], ["O", 0.61, 0.6195, 0.4621], ["O", 0.1311, 0.1242, 0.4523], ["O", 0.8191, 0.4736, 0.8559], ["O", 0.2346, 0.7057, 0.4774], ["O", 0.288, 0.5447, 0.8146], ["O", 0.8182, 0.7593, 0.7811], ["O", 0.194, 0.929, 0.7068], ["O", 0.7113, 0.2326, 0.8868], ["O", 0.039, 0.808, 0.8572], ["Hf", 0.8441, 0.2321, 0.5544], ["O", 0.865, 0.8617, 0.9793], ["Hf", 0.3354, 0.8386, 0.6749], ["O", 0.4831, 0.4483, 0.8743], ["O", 0.7943, 0.7262, 0.8717], ["Hf", 0.7959, 0.5878, 0.8044], ["O", 0.4621, 0.77, 0.8013], ["O", 0.0988, 0.2829, 0.8031], ["Mg", 0.621, 0.7232, 0.6544], ["O", 0.8824, 0.3703, 0.4566], ["O", 0.408, 0.7094, 0.5551], ["O", 0.7639, 0.1935, 0.4911], ["O", 0.4562, 0.2446, 0.634], ["Hf", 0.6994, 0.1329, 0.8301], ["O", 0.8013, 0.9566, 0.6944], ["O", 0.0066, 0.1651, 0.5396], ["O", 0.3598, 0.0102, 0.7994], ["O", 0.0659, 0.5316, 0.8835], ["O", 0.5159, 0.4676, 0.7199], ["Mg", 0.6562, 0.3906, 0.8633], ["O", 0.1847, 0.6139, 0.5606]]}, "definitions": "The barrier for holes is the channel's valence edge less the insulator's, and that for electrons is the insulator's conduction edge less the channel's. By our own rule, the glass's valence edge passes over one filled level for every 20 anions, which in oxides usually puts it 0.2 to 0.7 eV under the highest, and with nitrogen can put it further. Its conduction edge passes over up to as many empty levels that are spread over fewer than ten atoms.", "run_times": ["r²SCAN and HSE06 on the channel's crystal in our DFT code (8 atoms): 26 s on 16 vCPUs (Intel Xeon).", "melt, quench and vibrations of the glass with PET-MAD, 6 runs (121 atoms): 2,111 to 2,794 s each on 4 vCPUs (AMD EPYC).", "r²SCAN relaxation of the glass in our DFT code, 6 runs (121 atoms): 128 to 686 s each on 16 vCPUs (AMD EPYC, Intel Xeon).", "levels of the glass in our DFT code, once with HSE06 and twice with dielectric-dependent PBE0, 6 runs (121 atoms): 360 to 688 s each on 16 vCPUs (AMD EPYC, Intel Xeon).", "melt and quench of the insulator on the channel with PET-MAD, 10 runs (236 atoms): 1,014 to 1,491 s each on 16 vCPUs (AMD EPYC).", "r²SCAN relaxation of the stack in our DFT code, 10 runs (236 atoms): 115 to 279 s each on 16 vCPUs (AMD EPYC, Intel Xeon)."]}